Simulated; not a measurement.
{"step": "Ge–H → bare Ge + H in a nearby bond, in a cell of charge +1", "site": "a dangling bond on Ge, backed by two Ge and one Si", "place": "0.5 Å into the Si₀.₂₅Ge₀.₇₅ from interface 2, relaxed Si₀.₂₅Ge₀.₇₅(001) under SiO₂", "stack": "SiO₂ on relaxed Si₀.₂₅Ge₀.₇₅(001)", "series": ["H that leaves one passivated site, to end in a nearby bond (at H112, a dangling bond on Ge, backed by two Ge and one Si) in a stack of SiO₂ on relaxed Si₀.₂₅Ge₀.₇₅(001), by the charge", "the step X–H → bare X + H in a nearby bond, in a cell of charge +1 (X is the site's own atom), at the dangling bonds in a stack of SiO₂ on relaxed Si₀.₂₅Ge₀.₇₅(001)", "X–H → bare X + H in a nearby bond, in a cell of charge +1 (X is the site's own atom), at the dangling bond that H112 leaves in a stack of SiO₂ on relaxed Si₀.₇₅Ge₀.₂₅(001), and in stacks of the same bonding, by the channel's share of Ge"], "model": "The clean cell has 212 atoms and is 11.2 × 11.2 Å in the plane. It repeats 18 Å of Si₀.₂₅Ge₀.₇₅ and 12 Å of amorphous SiO₂, with no vacuum. In the plane the Si₀.₂₅Ge₀.₇₅ has r²SCAN's lattice constant (a = 5.611 Å). The alloy is ordered, but its atoms that bond to the film's anions are all Si, and those that bear H are Ge. Its band edges are those of a 16-atom cell of another order, which in r²SCAN lay within 0.06 eV (about 10% of the gap) of the mean of six random 64-atom ones. The film is one small, fully bonded network of about 2.2 g/cm³, which stands in for the glass. The channel's atoms with one, two and three bonds to O number 5, 2 and 1 at interface 1, and 4, 3 and 2 at interface 2. The cell has the bonds of a model of SiO₂ on relaxed Si₀.₅Ge₀.₅(001). That is one of 48 networks that were annealed by switching bonds under a model of springs, with four H atoms on chosen sorts of site. The learned potential PET-MAD relaxed the lowest, and r²SCAN chose among eight for a low energy, a clean gap, a small field in the channel and a usual density. The cell was aged until 47 anneals and pushes with PET-MAD proposed nothing that r²SCAN put 0.01 eV lower. r²SCAN then relaxed its atoms and its period. A real interface has many local structures, and this is only one. The alloy's order has two planes of pure Ge and two of half Ge in turn, which a trend with depth will follow.", "method": "Plane-wave PAW DFT in our DFT code, with waves that fade out about a cutoff of 510 eV and end at 561, the one k-point (¼, ¼, ¼) and 0.01 eV of Gaussian smearing. A model of springs sketched routes for this step, with its possible partners and the sides from which they meet. A learned potential followed those, and proposed 2 routes. The meta-GGA r²SCAN took a single point at each one's top, and relaxed the ends of each, with all atoms free in a fixed lattice. It ran a climbing-image nudged elastic band of five inner images on 2 of them, and the one with about the lowest top is given, with a preference for the named bonds and for low ends. The screened hybrid HSE06 then relaxed that route's ends and band again. The values in the double range-separated hybrid HISS are single points on HSE06's structures. A charge's periodic images are removed by this study's own solution of Komsa and Pasquarello's model for layered dielectrics. A band edge is the bulk's in the same functional, lined up by the potential in its layer. Every functional's start, top and end were solved with a search for lower electronic states. This is one step at one site of one model, and another mechanism can be lower. The energies have no vibrations, tunnelling or temperature.", "known_errors": "Against 10 measured activation energies of H₂'s reaction with dangling bonds and of the H's loss, with zero-point terms, HSE06 was 0.35 eV off on average (16% of their size). That missed our marks, but beat predicting no change between like cases. The others' mean misses were: HISS 0.36 eV (17%), r²SCAN 0.39 eV (18%). At the Si and Ge of a channel, its barriers counted from H₂ in the gas were on average 0.33 eV too low (21%), and its energies to free an H atom 0.48 eV too high (18%). Some of the measured barriers count from H₂ dissolved in the oxide, which could move that first error by 0.1 eV (6%) either way. Those are all in Si, SiGe, SiC or SiO₂, and no other material's, passivant's or step's energy was checked. This stack's HSE06 barrier for electrons from Si₀.₂₅Ge₀.₇₅ into amorphous SiO₂, as a mean over its interfaces, is 0.81 eV (26%) under one laboratory's measurement. In 162 cases drawn at random, a wider search from another seed found a top over 0.1 eV lower in r²SCAN for 11, by up to 1.05 eV (65% of its barrier). In 124 cases, VASP's r²SCAN barrier on the same structures differed by 0.01 eV on average (0.9%).", "notes": ["In r²SCAN another route's end, with the products placed otherwise, lies 0.10 eV under this one's, so the barrier from there is that much higher.", "In HSE06, HISS and r²SCAN the start has a hole in the stack's own bands, or on atoms further from the site. Its energy then may depend on this thin cell, so no barrier or reaction energy uses it."], "conventions": "The reaction energy is the end's less the start's. Each is this route's own local minimum, with the reactants or the products side by side, and their lowest form can lie well under it. Atoms keep their numbers in the clean stack, but for added ones and the site's own H, which follow those, and z runs across the layers. Each near atom is given in one periodic image, so a bond may cross the cell's edge. An IAO charge is an atom's charge in our DFT code's intrinsic atomic orbitals. This thin cell's gap is wider than the bulk's, so it can hold a carrier on atoms that it would leave in a thick layer.", "bonds_in_HSE06": {"broken": ["Ge5–H213", "Si8–Ge14"], "formed": ["Si8–H213", "Ge14–H213"]}, "reverse_barrier_eV": {"HSE06": 0.68, "HISS": 0.78, "r²SCAN": 0.67}, "eV over the neutral passivated site alone and a hole at the valence edge of Si₀.₂₅Ge₀.₇₅": {"top": {"HSE06": 2.64, "HISS": 2.72, "r²SCAN": 2.74}, "end": {"HSE06": 1.96, "HISS": 1.94, "r²SCAN": 2.07}}, "paths": {"HSE06": {"distance_along_it_angstrom": [0.0, 0.85, 1.9, 2.15, 3.07, 4.41, 5.0], "uncorrected_energy_eV": [0.0, 0.31, 1.44, 1.44, 2.15, 1.54, 1.47], "lengths_angstrom": {"Ge5–H213": [1.52, 1.52, 1.6, 1.64, 2.2, 3.22, 3.47], "Si8–Ge14": [2.36, 2.38, 2.37, 2.37, 2.55, 3.14, 3.07], "Si8–H213": [4.07, 3.32, 2.82, 2.79, 1.94, 1.52, 1.54], "Ge14–H213": [3.32, 2.81, 1.96, 1.83, 1.62, 1.66, 1.7]}}, "r²SCAN": {"distance_along_it_angstrom": [0.0, 0.86, 1.87, 2.69, 3.35, 4.13, 4.71], "uncorrected_energy_eV": [0.0, 0.3, 1.52, 2.23, 1.89, 1.63, 1.56], "lengths_angstrom": {"Ge5–H213": [1.52, 1.52, 1.58, 2.22, 2.75, 3.22, 3.47], "Si8–Ge14": [2.36, 2.38, 2.37, 2.55, 2.94, 3.15, 3.09], "Si8–H213": [4.06, 3.29, 2.71, 1.94, 1.58, 1.53, 1.54], "Ge14–H213": [3.32, 2.82, 2.0, 1.62, 1.64, 1.66, 1.7]}}}, "hydrogen's_vibrations_in_r²SCAN": {"moving_atoms_with_all_others_held": ["H213"], "harmonic_modes_per_cm": {"start": [538, 629, 2134], "top": ["621i", 567, 1721], "end": [633, 873, 2007]}, "zero_point_energy_to_add_eV": {"barrier": {"H": -0.063, "D": -0.044}, "reverse_barrier": {"H": -0.076, "D": -0.054}, "reaction_energy": {"H": 0.013, "D": 0.009}}}, "rates": {"about": "Estimates as (kT/h) exp(−barrier/kT), with any zero-point term above, and with no entropy or tunnelling. They are for atoms that already lie as at that end, so the supply of a reactant isn't in them. A barrier under 0.15 eV has none, nor has a path with no top between its ends, or an end that is held or that lies over a dip. The isotope ratio is from the harmonic partition functions of the modes above. An error of 0.1 eV is a factor of 18 at 125 °C, and of 6 at 400 °C.", "reverse at 125 °C": {"log10_per_second": {"HSE06": 5.3, "HISS": 4.0, "r²SCAN": 5.4}, "spread_in_decades": 1.4, "rate_over_that_with_D_for_every_moving_H": 2.0}, "reverse at 400 °C": {"log10_per_second": {"HSE06": 8.6, "HISS": 7.9, "r²SCAN": 8.7}, "spread_in_decades": 0.8, "rate_over_that_with_D_for_every_moving_H": 1.6}}, "electrons_in_HSE06": {"gap of Si₀.₂₅Ge₀.₇₅, eV": 0.83, "start": {"iao_charges": {"H213": -0.01, "Ge5": -0.01, "Si8": 1.09, "Ge14": -0.09}, "hirshfeld_spins": {"Ge21": 0.02, "Ge37": 0.02, "Ge44": 0.02, "Ge22": 0.02}}, "top": {"iao_charges": {"H213": 0.06, "Ge5": -0.02, "Si8": 1.13, "Ge14": -0.03}, "hirshfeld_spins": {"Ge5": 0.57}, "localised orbitals over the valence edge of Si₀.₂₅Ge₀.₇₅": [{"eV": 0.21, "spin": "down", "filling": 0.0, "largest_shares": {"Ge5": 0.4, "Ge14": 0.06}}]}, "end": {"iao_charges": {"H213": -0.15, "Ge5": -0.05, "Si8": 1.26, "Ge14": 0.18}, "hirshfeld_spins": {"Ge5": 0.56}, "localised orbitals over the valence edge of Si₀.₂₅Ge₀.₇₅": [{"eV": 0.12, "spin": "down", "filling": 0.0, "largest_shares": {"Ge5": 0.42, "Ge14": 0.08, "Si4": 0.07}}]}}, "ends_in_HSE06": {"start": [{"atom": "H213", "bonds_angstrom": {"Ge5": 1.524}}, {"atom": "Ge5", "bonds_angstrom": {"H213": 1.524, "Si4": 2.437, "Ge14": 2.469, "Ge13": 2.486}, "bond_angles_degrees": [101.1, 109.1, 110.2, 111.4, 112.0, 112.9]}, {"atom": "Si8", "bonds_angstrom": {"O207": 1.628, "O144": 1.634, "Ge14": 2.363, "Ge11": 2.413}, "bond_angles_degrees": [106.5, 106.8, 107.3, 107.9, 110.6, 117.2]}, {"atom": "Ge14", "bonds_angstrom": {"Si8": 2.363, "Ge23": 2.419, "Ge22": 2.458, "Ge5": 2.469}, "bond_angles_degrees": [98.6, 103.6, 110.7, 110.7, 111.9, 121.5]}], "end": [{"atom": "H213", "bonds_angstrom": {"Si8": 1.545, "Ge14": 1.705}, "bond_angles_degrees": [142.1]}, {"atom": "Ge5", "bonds_angstrom": {"Ge14": 2.448, "Si4": 2.478, "Ge13": 2.493}, "bond_angles_degrees": [90.0, 110.0, 112.7]}, {"atom": "Si8", "bonds_angstrom": {"H213": 1.545, "O144": 1.604, "O207": 1.614, "Ge11": 2.359}, "bond_angles_degrees": [98.9, 99.1, 109.1, 109.2, 118.7, 118.8]}, {"atom": "Ge14", "bonds_angstrom": {"H213": 1.705, "Ge23": 2.44, "Ge5": 2.448, "Ge22": 2.472}, "bond_angles_degrees": [84.1, 94.8, 109.9, 112.2, 116.0, 128.5]}]}, "near_atoms_in_HSE06_angstrom": {"start": {"H213": [-1.15, 1.48, -1.36], "Ge14": [-0.18, -0.06, 1.42], "Si8": [1.56, -1.1, 0.22], "Ge5": [-1.84, 0.92, -0.12], "O207": [0.91, -1.68, -1.16], "O144": [2.62, 0.06, -0.23], "Ge22": [1.19, 1.35, 2.9], "Ge23": [-1.47, -1.65, 2.71], "Si4": [-3.49, -0.74, -0.82], "O157": [0.08, 3.64, -0.84], "Si136": [1.71, -2.31, -2.41], "O111": [-3.14, -2.18, -0.15], "Si1": [3.67, 1.24, 0.19], "Ge11": [2.81, -2.83, 1.35], "Ge13": [-2.85, 2.68, 1.31], "O191": [-3.55, -0.91, -2.45], "O200": [3.27, -1.84, -2.42], "O172": [1.75, -3.91, -2.22], "O110": [-4.93, -0.35, -0.15], "Si126": [-0.52, 4.59, -2.03], "Ge29": [-2.93, -0.16, 4.08], "O161": [-1.79, 3.92, -2.75], "Si32": [-0.04, -2.86, 4.22], "Ge24": [1.34, -4.19, 2.81], "Ge19": [4.28, -1.44, 2.7], "Ge18": [-4.35, 1.36, 2.71]}, "top, those over 0.1 Å from the start": {"H213": [0.0, 0.0, 0.0], "Ge14": [-0.25, 0.04, 1.6], "Ge5": [-1.93, 1.04, -0.13], "Ge22": [1.3, 1.43, 2.93], "Ge13": [-2.89, 2.76, 1.38]}, "end, those over 0.1 Å from the start": {"H213": [0.63, -1.03, 1.11], "Ge14": [-0.45, 0.18, 1.64], "Si8": [1.8, -1.28, 0.15], "Ge5": [-1.86, 1.01, -0.19], "O144": [2.55, 0.11, -0.15], "Ge23": [-1.57, -1.65, 2.78], "Ge11": [2.94, -2.94, 1.38]}}, "other_routes_in_r²SCAN": ["Its top lies 0.09 eV over the given one's."], "run_times": ["r²SCAN relaxation in our DFT code (212 atoms): 55 s on 16 vCPUs (AMD EPYC).", "r²SCAN single point with a search for lower states in our DFT code, 4 runs (212 atoms): 140 to 362 s each on 16 vCPUs (AMD EPYC, Intel Xeon).", "sketches of the reaction's routes from a model of springs: 4 s on 2 vCPUs (AMD EPYC).", "searches for saddles and their ends with a learned potential, and not DFT (212 atoms): 26 s on one shared H100.", "r²SCAN single point in our DFT code, 2 runs (212 atoms): 79 to 122 s each on 16 vCPUs (AMD EPYC 9R45, Intel Xeon).", "r²SCAN relaxation of a reaction's end in our DFT code, 4 runs (212 atoms): 152 to 569 s each on 16 vCPUs (AMD EPYC, Intel Xeon, Intel Xeon 6975P-C).", "r²SCAN elastic band in our DFT code, 2 runs (212 atoms): 1,117 to 3,810 s each on 32 vCPUs (AMD EPYC, Intel Xeon).", "HSE06 relaxation in our DFT code (212 atoms): 328 s on 16 vCPUs (AMD EPYC).", "HSE06 single point with a search for lower states in our DFT code (212 atoms): 38 s on one H200.", "HSE06 relaxation of a reaction's end in our DFT code, 2 runs (212 atoms): 330 to 492 s each on 32 vCPUs (AMD EPYC, Intel Xeon).", "HSE06 elastic band in our DFT code (212 atoms): 5,922 s on 32 vCPUs (AMD EPYC).", "HSE06 single point with a search for lower states in our DFT code, 3 runs (212 atoms): 40 to 42 s each on one H100.", "HISS single point with a search for lower states in our DFT code, 4 runs (212 atoms): 52 to 64 s each on one H100.", "r²SCAN displacements of hydrogen in our DFT code, 3 runs (212 atoms): 379 to 715 s each on 16 vCPUs (AMD EPYC, Intel Xeon)."]}